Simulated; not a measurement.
{"formula": "Al2Si2O5(OH)4", "space_group": "P1", "property": "spin–orbit splittings at the band edges", "method": {"name": "r²SCAN with spin–orbit coupling", "program": "dft", "known_error": "In our tests on 11 semiconductors with no atom heavier than tellurium, r²SCAN's split-off energies were typically 5% under the measured ones (in Carrier and Wei, arXiv:cond-mat/0403409), while its gaps are usually too narrow, and its spin splittings have had only one test against measurement (Sakano et al., arXiv:1205.3005)."}, "notes": ["The bands, and so the gap, were made self-consistent with spin–orbit coupling, with no atom moved.", "Coordinates of k are in the reciprocal axes of the conventional cell.", "The remaining notes are on the crystal's structure and ground state.", "The gap in r²SCAN+rVV10 is typically 20 to 30% too narrow, by our tests."], "values": {"r²SCAN_gap_without_the_coupling_eV": 5.86, "r²SCAN_gap_with_the_coupling_eV": 5.86, "valence_top_at": "near k = (0, 0.48, 0.29)", "conduction_bottom_at": "Γ", "valence_spin_splitting_meV": 1, "conduction_spin_splitting_meV": 0, "conduction_spin_splitting_coefficient_α_eV_Å": "under 0.05"}, "structure": {"cell": {"a": 5.142, "b": 5.141, "c": 7.338, "alpha": 74.44, "beta": 84.5, "gamma": 60.2}, "sites": [["Al", "1a", 0, 0, 0], ["Al", "1a", 0.3291, 0.3293, 0.0018], ["H", "1a", 0.3462, 0.5685, 0.2603], ["H", "1a", 0.4642, 0.9179, 0.8512], ["H", "1a", 0.6849, 0.8898, 0.2617], ["H", "1a", 0.9601, 0.2766, 0.2491], ["Si", "1a", 0.0055, 0.8013, 0.6126], ["Si", "1a", 0.6626, 0.4582, 0.6145], ["O", "1a", 0.0407, 0.7251, 0.8386], ["O", "1a", 0.056, 0.2261, 0.1351], ["O", "1a", 0.2767, 0.1065, 0.848], ["O", "1a", 0.2909, 0.6099, 0.1299], ["O", "1a", 0.3264, 0.6326, 0.5183], ["O", "1a", 0.6609, 0.3451, 0.8401], ["O", "1a", 0.6753, 0.992, 0.13], ["O", "1a", 0.785, 0.703, 0.5422], ["O", "1a", 0.8609, 0.1721, 0.518]], "relaxed_in": "r²SCAN+rVV10", "starting_structure": "a measured one from the Crystallography Open Database"}, "ground_state": {"method": "r²SCAN+rVV10", "program": "dft", "energy_above_hull_meV_per_atom": 10, "magnetic_order": "none"}, "notes_on_the_results": {"notes": ["Without the coupling, neither edge is a threefold level that lies clear of the other bands, so no split-off energy is given.", "Spins at the valence edge: the band's two branches lie within 1 meV of each other. The edge lies 0.180 Å⁻¹ from the zone-boundary point k = (0, 0.5, 0.5), where time reversal makes them meet, and 1.7 meV higher than the band there. That is more than the splitting, so the edge has been moved by something else, and no linear coefficient describes it.", "Spins at the conduction edge: the band's two branches lie within 1 meV of each other. Near Γ they have no splitting that is linear in k, or one with a coefficient under 0.05 eV Å."]}, "run_times": {"this_property": ["r²SCAN single point (17 atoms, 75 k-points): 16 s on 4 vCPUs (AMD EPYC).", "r²SCAN single point (17 atoms, 280 k-points): 11 s on 16 vCPUs (AMD EPYC).", "r²SCAN single point with band energies, 2 runs (17 atoms, 75 k-points): 8 s (bands at 52 k-points) and 14 s (bands at 194 k-points) on 16 vCPUs (AMD EPYC).", "r²SCAN+SOC single point with band energies (17 atoms, 75 k-points, with a search for the band edges over many further k-points): 31 s on 16 vCPUs (AMD EPYC).", "Together these used 18 vCPU-minutes."]}}